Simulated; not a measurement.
{"formula": "ScTi4Se8", "space_group": "C2", "property": "altermagnetism and spin splitting", "method": {"name": "r²SCAN", "program": "dft", "known_error": "Its classing of a given order agreed with a second analysis for all 137 antiferromagnets in our tests, so it is as sure as the calculated order and structure."}, "notes": ["These values belong to the calculated collinear order, which may well not be the real one, and another order would have others.", "The remaining notes are on the crystal's structure and ground state.", "r²SCAN can give a metal moments that are too large, or that the real one lacks, and can choose the wrong order."], "caution": "The crystal's structure or ground state is in some doubt; see the notes after the results.", "values": {"is_altermagnet": false, "largest_spin_moment_within_a_sphere_μB": 0.78}, "structure": {"cell": {"a": 12.552, "b": 7.274, "c": 7.594, "beta": 123.68}, "sites": [["Sc", "2a", 0, 0, 0], ["Ti", "2b", 0, 0.5081, 0.5], ["Ti", "2b", 0, 0.9633, 0.5], ["Ti", "4c", 0.2457, 0.7186, 0.5008], ["Se", "4c", 0.0023, 0.7286, 0.7574], ["Se", "4c", 0.0043, 0.2319, 0.2714], ["Se", "4c", 0.2454, 0.9739, 0.7328], ["Se", "4c", 0.2456, 0.4749, 0.7431]], "relaxed_in": "r²SCAN", "starting_structure": "a calculated one from the Alexandria database"}, "ground_state": {"method": "r²SCAN", "program": "dft", "energy_above_hull_meV_per_atom": 17, "magnetic_order": "antiferromagnetic"}, "notes_on_the_results": {"notes": ["In the calculated order, spins are parallel out to 3.96 Å, and opposed in all of the Ti1–Ti2 pairs at 6.28 Å and in all at 6.66 Å. That leaves out the Ti atoms with smaller moments. An element's sites are numbered as they come in the structure. The real crystal's pattern can be another.", "It isn't an altermagnet, since a translation takes one spin's atoms to the other's, which makes the two spins' bands the same at every k-point. None of the orders that were searched is one.", "The remaining notes are on the crystal's structure and ground state.", "The crystal's relaxation began in space group R-3m with 13 atoms in the primitive cell, and didn't keep that symmetry.", "Against the structure on which the magnetic orders were first compared, the lowest one's relaxation shifts atoms by up to 0.21 Å.", "The ground state's bands, in r²SCAN, touch or overlap only slightly, and that functional can close a real gap."]}}